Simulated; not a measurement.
{"formula": "YSc3C2S2", "space_group": "P3m1", "property": "band gap", "method": {"name": "HSE06, without phonons or spin–orbit coupling, but for the values that name the coupling", "program": "dft", "known_error": "In our tests on 27 semiconductors to which it gave under 1 eV, HSE06 missed the measured gap by 0.2 eV on average."}, "structure": {"cell": {"a": 3.516, "c": 12.175}, "sites": [["Y", "1a", 0, 0, 0], ["Sc", "1a", 0, 0, 0.302], ["Sc", "1b", "1/3", "2/3", 0.5008], ["Sc", "1b", "1/3", "2/3", 0.7876], ["C", "1c", "2/3", "1/3", 0.4017], ["C", "1c", "2/3", "1/3", 0.8878], ["S", "1a", 0, 0, 0.6445], ["S", "1b", "1/3", "2/3", 0.1596]], "relaxed_in": "r²SCAN", "starting_structure": "a calculated one from the Open Quantum Materials Database"}, "values": {"band_gap_eV": 0.48, "gap_type": "indirect", "valence_top_at": "Γ", "conduction_bottom_at": "M", "least_direct_gap_eV": 1.2, "least_direct_gap_at": "M", "band_gap_with_spin_orbit_eV": 0.46}, "ground_state": {"method": "r²SCAN", "program": "dft", "energy_above_hull_meV_per_atom": 40, "band_gap_eV": 0.1, "magnetic_order": "none"}, "notes_on_the_results": {"notes": ["The gap with spin–orbit coupling is HSE06's, less the 0.02 eV that the coupling takes from the gap in r²SCAN on this structure."]}, "run_times": {"this_property": ["HSE06 single point with band energies (8 atoms, 144 k-points, bands at 2 k-points): 26 s on 16 vCPUs (AMD EPYC).", "r²SCAN+SOC single point with band energies (8 atoms, 225 k-points, with a search for the band edges over many further k-points): 22 s on 16 vCPUs (AMD EPYC).", "Together these used 13 vCPU-minutes.", "Of these, the runs added for a study of the band edges with spin–orbit coupling (methods run: r²SCAN+SOC) used 5.9 vCPU-minutes.", "A calculation may also rest on runs that weren't added for it."]}}